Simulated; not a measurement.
{"formula": "Ag4Zn2Al", "space_group": "Cmmm", "property": "optical response and colour of a metal", "method": {"name": "r²SCAN", "program": "dft", "known_error": "In our tests on 21 metals, its reflectance near 633 nm missed the measured one by 4 percentage points in the median, but by 19 to 28 in copper, TiN and AuAl₂, and in an earlier test by 38 in VN."}, "notes": ["The spectrum is that of independent particles, without local fields or spin–orbit coupling. The free electrons' damping isn't calculated, but taken as 0.1 eV. The transitions between bands are smeared by 0.1 eV, and their lifetimes, which would smooth peaks and dips, are left out.", "A reflectance is a flat surface's at normal incidence, and the colour is that of its mirror reflection in daylight. They and ε are means over polarisations. The film is free-standing and has that mean ε, and the sunlight is AM1.5G. The sphere is far smaller than the wavelength, and a value for a range is a mean over photon energy.", "r²SCAN puts the filled d bands of Ag too high, so any transitions from them begin too low, in a true metal by some tenths of an eV.", "The lowest plasmon is taken as the first energy at which ε₁ rises through zero with an ε₂ under 2, or under 5 if that zero is sharp. The strongest peak of energy loss can lie far higher. Over 8 eV ε₁ often grazes zero, so the plasmon can be many eV wide, and another zero could have counted. Its energy hasn't been tested against measurement."], "values": {"unscreened_plasma_energy_of_free_electrons_eV": 6.82, "least_unscreened_plasma_energy_over_polarisations_eV": 6.32, "polarisation_of_plasmon_and_onset": "along c", "lowest_plasmon_eV": 9.42, "interband_onset_eV": null, "reflectance_percent": {"450 nm": 64, "550 nm": 67, "633 nm": 66, "650 nm": 67}, "permittivity_at_633_nm": {"ε1": -10, "ε2": 16}, "interband_ε2": {"0.5 eV": 77, "0.75 eV": 54, "1 eV": 29, "1.25 eV": 24, "1.5 eV": 17, "2 eV": 16, "3 eV": 9.0, "5 eV": 3.5}, "plasmonic_quality_−ε1/ε2_at_633_nm": 0.64, "colour_CIELAB": {"L*": 85, "a*": -1, "b*": 1, "C*": 2}, "sunlight_absorbed_by_an_opaque_piece_percent": 25, "daylight_through_a_10_nm_film_percent": 25, "width_of_hyperbolic_range_eV": 0.0, "absorption_of_a_small_sphere_in_water_um2_per_um3": {"400 to 700 nm": 17, "700 to 1350 nm": 3.2}, "mean_interband_ε2_from_800_to_2500_nm": 37}, "structure": {"cell": {"a": 6.886, "b": 8.298, "c": 4.158}, "sites": [["Ag", "4e", 0.25, 0.25, 0], ["Ag", "4h", 0.2911, 0, 0.5], ["Zn", "4j", 0, 0.2238, 0.5], ["Al", "2a", 0, 0, 0]], "relaxed_in": "r²SCAN", "starting_structure": "a calculated one from the Alexandria database"}, "ground_state": {"method": "r²SCAN", "program": "dft", "energy_above_hull_meV_per_atom": 66, "magnetic_order": "none"}, "notes_on_the_results": {"notes": ["The free electrons' plasma energy is 6.82 eV (6.3 along a, 6.4 along b and 7.7 along c). The plasmon is given for light polarised along c, where the crystal conducts best. That polarisation's ε₁ first rises through zero at 7.44 eV, but with an ε₂ of 2.4 that is too damped to count as a plasmon. With such a loss a zero counts only if its width is under a fifth of its energy, and this one's width is more than that energy. The lowest zero that is sharp, or has little loss, is the plasmon at 9.42 eV.", "For light polarised along c, the ε₂ of the transitions between bands is already over 1 at 0.3 eV, the lowest energy that is looked at, so no onset is given. A clear window, in which it stays under 1 just above the plasmon, is looked for only where the plasmon lies under 5 eV.", "At 633 nm, depending on the polarisation, it reflects 61% along a, 67% along b and 70% along c, a contrast of 9 points.", "The absorption of a small sphere of it in water has no strong, clear peak between 0.5 and 5 eV, but rises to 143 μm² per μm³ by 5 eV. The sphere's plasmon needs ε₁ near −3.5 and a small ε₂.", "From 7.44 eV to 7.53 eV, ε₁ is negative for one polarisation and positive for another. But to count as hyperbolic it has to be larger in size than ε₂ in both, and no such range is 0.05 eV wide. Within that stretch it comes nearest at 7.48 eV, where ε is −0.59 + 2.2i along a, −0.10 + 2.5i along b and 0.01 + 2.4i along c."]}, "run_times": {"this_property": ["r²SCAN single point with independent-particle optics (7 atoms, 512 k-points, 90 bands, k·p interpolation between the k-points): 71 s on 4 vCPUs (AMD EPYC)."]}}